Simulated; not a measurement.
{"material": "amorphous SiO₂/largely crystalline HfO₂ with an oxide layer of 50% Ce and 50% Cs, at 3.6×10¹⁴ cations/cm²", "family": "thinner and thicker dipole layers between amorphous silica and largely crystalline hafnia", "design": {"dopant": "Ce", "codopant": "Cs", "share": 50, "cations": 4}, "added_cations_1e14_per_cm2": {"Ce": 1.81, "Cs": 1.81}, "method": "Learned potentials made this structure. NEP89 quenched the two films, and PET-MAD relaxed them, and then, with every mass set to 25 u, melted the middle of the stack at 5000 K, held it at 3200 K for 4.5 ps, cooled it to 1400 K in 9 ps and then to 100 K, and relaxed it. r²SCAN at 500 eV (PAW, Γ point, dipole correction) then relaxed it for up to 12 steps, towards 0.12 eV/Å. Atoms tagged 0 stayed where the potentials put them, and those tagged 2 moved as one body. The undoped stacks' and crystalline oxides' values were calculated beforehand in the DFT code, with the same PAW files. A threshold shift is the vacuum step of a blank, which is the same stack with a layer of HfO₂, less this stack's. The blank's layer has as many cations as this one. What HSE06 adds to the blank is taken from a blank with eight. No cell was tested for whether bonds still join the silica to the hafnia.", "check_against_measurements": "At this dose the method failed its check. With La, Al and Y, mean shifts from the blank were 0.165 V off, where predicting no shift gives 0.166, though the three came out in the measured order. From the stack with no layer, which wasn't the check's zero, they were 0.05 V off. The measured values were interpolated or scaled from other doses, and the other elements and quantities are unchecked at this one. No measured shift was compared for Ce. No measured shift was compared for Cs.", "limits": "There is no silicon channel, gate metal or fixed charge, and the layer was put at the interface by hand. The potentials have no explicit long-range electrostatics. PET-MAD's energies favour large dipoles more than r²SCAN's do, so it probably exaggerates differences between layers. The slab's free faces can set its gap. The melt's height is fixed by an assumed volume for each oxide, which the added thickness mostly repeats.", "note": "This is one small glass. Its step scatters from glass to glass by 0.6 to 1.2 V, depending on the layer, so only the mean of many is a prediction. A state's shares are as the DFT code divides it among the atoms, and another division would give other shares.", "zero_of_the_shifts": "The blank only adds HfO₂ to HfO₂, which should shift nothing, yet its vacuum step lies 0.21 ± 0.05 V from that of the stack with no layer, for an unknown cause. So the zero of these shifts is unsure by about that much, and those from the blank were mostly more negative than the measured ones.", "threshold_shift_of_all_cells_V": {"mean": -0.886, "standard_error": 0.075, "cells": 119, "mean_from_the_stack_with_no_layer": -0.658}, "r2SCAN": {"vacuum_step_hafnia_less_silica_eV": 0.901, "slab_gap_eV": 1.055, "highest_filled_state_shares": {"O": 0.96, "Si": 0.0, "Hf": 0.04, "Ce": 0.0, "Cs": 0.0}, "lowest_empty_state_shares": {"O": 0.03, "Si": 0.0, "Hf": 0.0, "Ce": 0.97, "Cs": 0.0}, "threshold_shift_V": -2.856, "largest_force_left_eV_per_angstrom": 0.208, "dopants": {"Ce": {"effective_coordination_number": 4.9, "oxygen_bond_angstrom": 2.174, "share_of_its_oxygens_on_Si": 0.22, "share_of_its_oxygens_on_Hf": 0.78}, "Cs": {"effective_coordination_number": 9.11, "oxygen_bond_angstrom": 3.262, "share_of_its_oxygens_on_Si": 0.82, "share_of_its_oxygens_on_Hf": 0.36}}, "Si_O_Si_bridges": 45, "oxygens_on_one_Si": 6, "O_O_bonds": 0}, "structure_from_the_learned_potentials": {"cell_angstrom": [10.5, 10.5, 28.0], "elements": "O O O O O Si O Si O O O O Si O Si O Si O Si O O O O Si O Si Si Si O Si O O O Si O Si Si O Si Si O O Si O O Si O Si O O O O O O O Si Si O O O O Si O O O O O O Si O O Si O O O O Hf O Hf Hf Hf Hf O O O O O O O Hf O O O O O O Hf O Hf Hf O O O O O O Hf O O O O Hf O Hf O O O Hf O Hf O O O O Hf O O O O O Hf Hf Hf O O Hf Hf O O Hf O Hf Hf Hf Ce Cs Cs O O O O Ce O", "tags": "111010001010100110011111111010010001111111010010001100111010000001000010112111222221212221211121221211112122112121212222221122122212111112112112111111111", "positions_angstrom": [[4.251, 1.74, 10.344], [2.592, 7.747, 9.821], [5.858, 5.601, 11.28], [7.817, 4.798, 7.88], [0.088, 4.152, 11.987], [1.522, 1.25, 6.13], [5.402, 3.393, 7.624], [4.64, 0.647, 6.261], [6.235, 10.094, 12.933], [2.52, 8.545, 5.31], [4.043, 4.661, 9.651], [1.077, 5.396, 6.61], [4.53, 0.411, 9.385], [9.558, 6.74, 7.842], [8.636, 4.002, 6.724], [9.488, 0.99, 9.247], [3.032, 7.803, 11.39], [3.071, 0.876, 6.016], [10.462, 2.067, 8.483], [3.346, 6.241, 11.76], [7.293, 3.025, 16.43], [7.583, 6.71, 9.648], [4.302, 1.504, 13.073], [9.807, 5.45, 11.403], [10.251, 1.516, 11.669], [0.261, 8.431, 11.937], [5.379, 1.978, 14.28], [1.106, 8.886, 6.027], [9.182, 6.022, 14.912], [4.436, 5.568, 5.628], [0.708, 10.421, 5.567], [0.698, 2.907, 9.679], [4.964, 9.688, 5.627], [10.241, 6.297, 6.422], [1.336, 2.779, 5.524], [5.832, 9.301, 11.634], [4.336, 5.139, 11.148], [8.279, 10.453, 11.518], [3.716, 2.286, 11.799], [9.62, 0.286, 10.765], [4.335, 8.651, 11.728], [9.536, 5.019, 9.857], [2.011, 4.146, 6.156], [0.108, 9.48, 10.674], [1.316, 8.785, 7.654], [4.153, 4.334, 8.108], [2.12, 2.382, 11.868], [5.995, 3.208, 6.099], [0.04, 7.7, 5.644], [4.352, 5.691, 7.249], [0.03, 6.87, 11.468], [9.886, 8.911, 13.153], [7.597, 3.036, 5.993], [9.241, 5.176, 5.755], [3.087, 10.185, 9.259], [0.67, 2.771, 11.293], [7.151, 6.544, 11.201], [9.753, 3.099, 7.465], [6.863, 8.015, 11.7], [5.626, 4.54, 5.234], [3.855, 8.33, 7.548], [4.02, 8.399, 5.919], [4.667, 7.1, 5.183], [5.421, 1.825, 5.495], [1.115, 1.322, 7.675], [5.697, 10.097, 10.181], [2.792, 3.655, 7.51], [5.012, 0.698, 7.845], [2.661, 8.774, 8.571], [3.067, 4.83, 5.114], [4.193, 3.831, 12.069], [8.626, 5.834, 8.81], [6.083, 0.852, 15.137], [5.728, 0.027, 19.087], [2.207, 1.987, 22.884], [7.601, 0.535, 17.267], [3.753, 9.766, 18.659], [1.88, 8.77, 18.0], [7.457, 8.384, 22.457], [2.205, 5.798, 21.362], [0.456, 8.385, 22.46], [0.457, 3.134, 22.459], [7.457, 6.911, 21.069], [9.176, 0.36, 19.343], [0.456, 9.636, 20.875], [8.122, 8.568, 15.192], [0.457, 1.663, 21.07], [5.707, 7.239, 22.883], [0.457, 4.386, 20.877], [5.616, 6.572, 17.378], [9.204, 9.678, 22.831], [0.464, 6.83, 16.563], [1.871, 5.76, 19.244], [8.288, 5.676, 12.026], [9.205, 1.987, 22.883], [8.947, 0.879, 14.663], [3.957, 8.384, 22.46], [7.455, 1.662, 21.069], [8.155, 9.898, 13.72], [5.706, 5.798, 21.361], [5.997, 2.84, 18.582], [4.075, 0.388, 17.118], [5.927, 5.623, 19.061], [4.184, 7.838, 18.087], [2.206, 7.238, 22.886], [6.957, 8.068, 17.618], [5.705, 0.549, 21.359], [9.206, 7.237, 22.885], [5.783, 5.825, 15.261], [0.216, 0.786, 17.068], [3.954, 4.384, 20.878], [0.422, 10.084, 18.61], [7.456, 9.635, 20.874], [2.22, 6.816, 17.677], [3.954, 9.634, 20.876], [1.856, 8.398, 12.314], [2.204, 9.679, 22.834], [2.205, 0.549, 21.36], [0.456, 6.912, 21.07], [9.206, 0.549, 21.358], [5.706, 1.988, 22.884], [5.705, 4.43, 22.836], [7.636, 5.621, 17.047], [9.246, 5.555, 19.211], [7.456, 3.134, 22.46], [3.956, 1.662, 21.07], [1.976, 5.017, 14.254], [3.956, 6.91, 21.073], [7.454, 4.385, 20.876], [2.203, 4.429, 22.836], [7.423, 4.172, 18.646], [9.206, 5.798, 21.361], [7.63, 9.665, 18.724], [1.182, 4.365, 17.113], [9.433, 8.684, 18.032], [0.411, 5.048, 15.439], [5.774, 1.457, 17.164], [9.206, 4.427, 22.833], [2.186, 0.436, 19.289], [9.101, 1.765, 16.445], [5.707, 9.68, 22.833], [0.211, 4.331, 18.846], [8.789, 7.401, 16.576], [3.956, 3.133, 22.461], [7.643, 4.491, 14.951], [7.196, 2.671, 10.742], [2.041, 10.479, 14.844], [4.46, 2.751, 15.446], [9.24, 3.084, 18.29], [9.686, 3.452, 15.325], [3.663, 5.821, 16.66], [3.965, 4.777, 14.788], [6.306, 3.169, 13.653]]}, "structure_after_r2SCAN": {"cell_angstrom": [10.5, 10.5, 28.0], "elements": "O O O O O Si O Si O O O O Si O Si O Si O Si O O O O Si O Si Si Si O Si O O O Si O Si Si O Si Si O O Si O O Si O Si O O O O O O O Si Si O O O O Si O O O O O O Si O O Si O O O O Hf O Hf Hf Hf Hf O O O O O O O Hf O O O O O O Hf O Hf Hf O O O O O O Hf O O O O Hf O Hf O O O Hf O Hf O O O O Hf O O O O O Hf Hf Hf O O Hf Hf O O Hf O Hf Hf Hf Ce Cs Cs O O O O Ce O", "tags": "111010001010100110011111111010010001111111010010001100111010000001000010112111222221212221211121221211112122112121212222221122122212111112112112111111111", "positions_angstrom": [[4.123, 1.857, 10.181], [2.592, 7.752, 9.824], [5.808, 5.67, 11.283], [7.817, 4.798, 7.88], [-0.012, 4.153, 11.983], [1.522, 1.25, 6.13], [5.402, 3.393, 7.624], [4.64, 0.647, 6.261], [6.191, 10.098, 13.017], [2.52, 8.545, 5.31], [4.005, 4.765, 9.616], [1.077, 5.396, 6.61], [4.488, 0.467, 9.375], [9.558, 6.74, 7.842], [8.636, 4.002, 6.724], [9.485, 0.977, 9.22], [3.013, 7.833, 11.399], [3.071, 0.876, 6.016], [10.462, 2.067, 8.483], [3.302, 6.257, 11.797], [6.803, 2.952, 16.623], [7.556, 6.716, 9.615], [4.249, 1.411, 12.82], [9.771, 5.493, 11.416], [10.155, 1.526, 11.65], [0.255, 8.458, 11.971], [4.869, 2.111, 14.23], [1.106, 8.886, 6.027], [8.74, 5.962, 14.967], [4.436, 5.568, 5.628], [0.708, 10.421, 5.567], [0.66, 2.928, 9.674], [4.964, 9.688, 5.627], [10.241, 6.297, 6.422], [1.336, 2.779, 5.524], [5.798, 9.364, 11.68], [4.301, 5.18, 11.125], [8.222, 10.407, 11.461], [3.612, 2.313, 11.675], [9.57, 0.271, 10.739], [4.331, 8.649, 11.726], [9.552, 5.066, 9.861], [2.011, 4.146, 6.156], [0.091, 9.488, 10.692], [1.316, 8.785, 7.654], [4.153, 4.334, 8.108], [2.027, 2.41, 11.836], [5.995, 3.208, 6.099], [0.04, 7.7, 5.644], [4.352, 5.691, 7.249], [0.023, 6.897, 11.502], [9.897, 8.948, 13.195], [7.597, 3.036, 5.993], [9.241, 5.176, 5.755], [3.072, 10.188, 9.243], [0.573, 2.787, 11.285], [7.116, 6.601, 11.168], [9.753, 3.099, 7.465], [6.836, 8.077, 11.656], [5.626, 4.54, 5.234], [3.855, 8.33, 7.548], [4.02, 8.399, 5.919], [4.667, 7.1, 5.183], [5.421, 1.825, 5.495], [1.115, 1.322, 7.675], [5.625, 10.219, 10.261], [2.792, 3.655, 7.51], [5.012, 0.698, 7.845], [2.661, 8.774, 8.571], [3.067, 4.83, 5.114], [4.113, 3.841, 11.97], [8.626, 5.834, 8.81], [5.259, 1.073, 15.338], [5.306, -0.095, 19.115], [1.751, 1.903, 22.928], [7.18, 0.398, 17.291], [3.278, 9.673, 18.747], [1.437, 8.69, 18.047], [7.0, 8.301, 22.502], [1.749, 5.714, 21.406], [-0.0, 8.302, 22.504], [0.0, 3.05, 22.504], [7.001, 6.828, 21.114], [8.719, 0.281, 19.374], [-0.0, 9.552, 20.919], [7.93, 8.556, 15.196], [0.001, 1.579, 21.114], [5.251, 7.156, 22.928], [0.001, 4.302, 20.921], [5.168, 6.531, 17.395], [8.748, 9.595, 22.875], [-0.007, 6.772, 16.645], [1.44, 5.693, 19.284], [8.248, 5.743, 11.988], [8.749, 1.903, 22.927], [8.553, 0.883, 14.718], [3.501, 8.301, 22.505], [6.999, 1.578, 21.113], [8.104, 9.832, 13.724], [5.249, 5.714, 21.406], [5.561, 2.728, 18.783], [3.586, 0.397, 17.287], [5.472, 5.54, 19.055], [3.747, 7.752, 18.167], [1.75, 7.154, 22.93], [6.517, 8.017, 17.571], [5.249, 0.465, 21.403], [8.75, 7.154, 22.929], [5.381, 5.847, 15.271], [-0.228, 0.7, 17.121], [3.498, 4.3, 20.922], [-0.027, 9.992, 18.677], [7.0, 9.552, 20.918], [1.785, 6.746, 17.72], [3.498, 9.551, 20.92], [1.854, 8.438, 12.327], [1.748, 9.596, 22.878], [1.749, 0.466, 21.404], [0.0, 6.829, 21.115], [8.75, 0.466, 21.402], [5.25, 1.905, 22.928], [5.249, 4.346, 22.88], [7.206, 5.561, 17.104], [8.796, 5.457, 19.249], [7.0, 3.05, 22.504], [3.5, 1.578, 21.115], [1.438, 5.237, 14.208], [3.5, 6.827, 21.118], [6.998, 4.301, 20.921], [1.747, 4.345, 22.881], [6.971, 4.093, 18.712], [8.75, 5.715, 21.405], [7.215, 9.54, 18.792], [0.773, 4.349, 17.154], [8.99, 8.573, 18.123], [-0.031, 5.027, 15.5], [5.374, 1.323, 17.4], [8.749, 4.344, 22.877], [1.713, 0.352, 19.339], [8.662, 1.699, 16.573], [5.25, 9.596, 22.877], [-0.211, 4.266, 18.898], [8.38, 7.336, 16.63], [3.5, 3.05, 22.505], [7.208, 4.422, 15.117], [7.155, 2.596, 11.143], [1.775, 10.908, 14.972], [3.611, 3.043, 14.76], [8.825, 3.004, 18.339], [9.248, 3.403, 15.45], [3.197, 5.913, 16.541], [3.473, 5.142, 14.56], [6.042, 3.129, 13.742]]}, "run_times": ["melt and quench of 2 cells with the learned potential PET-MAD, 64 runs (153 atoms): 3,071 to 5,132 s each on 4 vCPUs (AMD EPYC, Intel Xeon).", "r²SCAN relaxation, 125 runs (153 atoms): 310 to 4,930 s each on 16 vCPUs (AMD EPYC, Intel Xeon).", "HSE06 single point, 4 runs (153 atoms): 398 to 984 s each on 16 vCPUs (AMD EPYC, Intel Xeon).", "r²SCAN relaxation, with no result as it passed its time limit: 21,604 s on 16 vCPUs (AMD EPYC)."]}